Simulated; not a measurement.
{"formula": "NH4MgPO4·6H2O", "space_group": "Pmn2_1", "property": "point defect", "of": {"defect": "Tm on Mg's site"}, "method": {"name": "r²SCAN+rVV10 supercell at one k-point, searched from several starting structures in PBEsol, relaxed in VASP, given its energies by single points in our DFT code, corrected for its size, and set against HSE06's band edges, with the 4f electrons of Tm held in the core, as many as Tm³⁺ has", "program": "VASP 6.6.1 for the supercells' structures, with our DFT code for their energies, our DFT code for the band edges and the permittivity, and pydefect 0.10.1 for the correction", "known_error": "This sort of defect wasn't checked systematically, but donors' levels deeper than 0.1 eV were 0.4 eV from measured ones on average, and anion vacancies' 0.6 eV; any level at which the 4f shell of Tm gains or loses an electron is missing, and so is any charge that needs one; formation energies were 0.5 eV off for Schottky and Frenkel pairs, nearly all in halides, and a like calculation of neutral oxygen vacancies was 0.8 eV off. All those tests but the oxygen vacancies' had VASP's energies for the supercells, and not our DFT code's. The cells weren't relaxed again in our DFT code, which would usually change the energies only slightly."}, "notes": ["Charges from +1 to −1 were calculated, in a supercell of 116 atoms whose images lie 9.2 Å apart. There, at one mean-value k-point, away from Γ, VASP relaxed twelve defect structures with PBEsol, and then, with r²SCAN+rVV10, the best at each charge that the defect held. A relaxation stops, often at its first step in the second functional, once it is predicted to gain under 4 meV more in the first or 8 meV in the second, and that gain is counted. One that runs out of steps may have up to 50 meV left. The size correction (after Kumagai and Oba) uses a static permittivity of 5.4 to 6.9 by axis.", "The 4f electrons of Tm are held in the core, so any band edge, level or trapping that they would bring is left out.", "This Tm has its usual valence at a charge of +1, so at −1 the last electrons may be trapped on the host's atoms beside it. Only the nearest neighbours are listed, so longer bonds may be left out. HSE06 often makes so wide a gap too narrow, by a few tenths of an eV or, in the widest, by over 2 eV, so levels may lie further from one edge or both than is given, and one just inside the true gap may be missed. The edges' error also passes into the formation energies of charged states, and of those with a shallow or localised carrier.", "The remaining notes are on the crystal's structure and ground state.", "In a crystal of molecules, the gap in r²SCAN+rVV10 was typically 35 to 45% narrower than by G₀W₀ in our tests."], "caution": "Some of these results are doubtful; see the notes after them.", "values": {"host_band_gap_eV": 6.72, "stable_charges": [1, -1], "transition_levels": [{"charges": "+1/-1", "above_valence_band_eV": 4.86, "below_conduction_band_eV": 1.85}], "formation_energy_with_fermi_level_at_valence_band_top_eV": {"+1": -1.77, "-1": 7.96}, "formation_energy_with_fermi_level_in_mid_gap_eV": 1.59, "growth_for_these_energies": {"chemical_potentials_from_elements_at_0_K_eV": {"Tm": -7.88, "Mg": -4.44}, "in_equilibrium_with": ["N₂ gas at 1000 K and 1 bar", "solid H₂O from the Materials Project", "solid TmPO₄ from the Materials Project", "solid MgHPO₄·3H₂O from the Materials Project"]}}, "structure": {"cell": {"a": 6.902, "b": 6.049, "c": 11.128}, "sites": [["N", "2a", 0, 0.1217, 0.0003], ["H", "2a", 0, 0.1449, 0.0915], ["H", "2a", 0, 0.2709, 0.9529], ["H", "2a", 0, 0.678, 0.3959], ["H", "2a", 0, 0.7769, 0.5278], ["H", "4b", 0.1205, 0.0275, 0.9803], ["H", "4b", 0.1169, 0.5084, 0.2412], ["H", "4b", 0.1808, 0.877, 0.7166], ["H", "4b", 0.1798, 0.6673, 0.9331], ["H", "4b", 0.202, 0.2953, 0.5544], ["H", "4b", 0.2512, 0.1245, 0.7298], ["Mg", "2a", 0, 0.1289, 0.3613], ["P", "2a", 0, 0.499, 0.733], ["O", "2a", 0, 0.4469, 0.2819], ["O", "2a", 0, 0.5198, 0.8714], ["O", "2a", 0, 0.7314, 0.6752], ["O", "2a", 0, 0.8163, 0.4412], ["O", "4b", 0.1839, 0.3755, 0.6918], ["O", "4b", 0.2062, 0.0304, 0.2411], ["O", "4b", 0.2224, 0.235, 0.4718]], "relaxed_in": "r²SCAN+rVV10", "starting_structure": "a measured one from the Crystallography Open Database"}, "ground_state": {"method": "r²SCAN+rVV10", "program": "our DFT code", "energy_above_hull_meV_per_atom": 0, "magnetic_order": "none"}, "notes_on_the_results": {"notes": ["Aligned by the mean electrostatic potential, HSE06's valence-band top lies 0.79 eV below r²SCAN+rVV10's, and its conduction-band bottom 0.51 eV above r²SCAN+rVV10's, whose gap is 5.42 eV with the supercell's settings. Unless it is said below, a deep level stays put while those edges move, so its depth changes by that edge's shift.", "The formation energies and levels are from single points in our DFT code with r²SCAN+rVV10, at the same k-point, on the structures that VASP relaxed: the perfect cell's and the defect's at charges of +1, 0 and −1, and also as the trapped electron distorts it. The elements' energies are our DFT code's too, as the chemical potentials are. The structures, the spins, the orbitals that decide which states count and the relaxation that follows a capture are VASP's. So are r²SCAN's own gap and band edges above. Our DFT code holds the 4f electrons of Tm in the core too, with an f projector that was set by agreement with VASP.", "The level (+1/−1) takes more than one electron at once (negative U), and there the charge 0 lies 0.21 eV higher with its electron self-trapped (and its self-interaction taken out).", "At a charge of +1, it has 6 O at 2.18 to 2.25 Å, where Mg had 6 O at 2.04 to 2.12 Å. At a charge of −1, it has 1 H at 2.00 Å and 6 O at 2.26 to 2.40 Å, where Mg had 6 O at 2.04 to 2.12 Å, and lies 0.5 Å off the site, and one H atom has moved 2.4 Å off its site.", "By these energies the crystal can't form from H₂, N₂ and O₂ at 1000 K and 1 bar (−0.71 eV for H, −1.03 eV for N and −1.10 eV for O), so the growth that needs the least of those gases is taken, whether or not it is the best.", "The following capture's numbers are only for information, and aren't settled, since one of its two states is never stable. At a charge of 0 the defect can capture a hole from the valence-band top, which frees 5.08 eV. The atoms then move, by 5.5 amu^½ Å in mass-weighted distance, and give 4.05 eV to phonons, so the emission peaks at 1.02 eV. Of that relaxation, 0.51 eV is the correction for the cell's size, mostly for the ions' polarisation beyond it. The motion and its forces are only those within the cell. By the forces that set off that motion, the phonons' mean energy is 160 meV, and so the Huang–Rhys factor is 25. That makes the band 1.89 eV wide at half its height in the cold, and 1.90 eV at 300 K. The two states' parabolas cross 0.06 eV up, which is the classical barrier to capture without light. Any error in HSE06's gap passes into these energies. This capture is at the level (+1/0), 5.08 eV above the valence-band top and 1.64 eV below the conduction-band bottom. That isn't among the levels above, since the state at a charge of 0 misses being stable by 0.21 eV where it comes nearest. In that state the electron traps itself. 34% of its orbital is on one N, with 29% on one Tm and 23% on one H nearby. The N's 4 bonds to H, of 1.02 to 1.05 Å, change by between −0.03 and +0.47 Å. Of the atoms that hold it, one H and one Tm close from 3.17 to 2.26 Å.", "With the Fermi level at the valence-band top, the formation energy is 3.31 eV at a charge of 0. By these runs that charge is never stable.", "With the Fermi level less than 1.77 eV above the valence-band top its energy is below zero, so it would form until it had pushed the Fermi level back."]}, "run_times": {"this_property": ["Our DFT code, r²SCAN single point (58 atoms, 24 k-points): 25 s on 4 vCPUs (AMD EPYC).", "Our DFT code, r²SCAN single point (58 atoms, 90 k-points): 10 s on 16 vCPUs (AMD EPYC).", "Our DFT code, r²SCAN single point with band energies, 3 runs (58 atoms): from 16 s (24 k-points, bands at 58 k-points) to 25 s (75 k-points, bands at 4 k-points) on 16 vCPUs, summing to 64 s.", "Our DFT code, HSE06 single point with band energies (58 atoms, 18 k-points, bands at 1 k-point): 94 s on 16 vCPUs (AMD EPYC).", "Our DFT code, r²SCAN DFPT Γ-point phonons, permittivity and Born charges with their ground state (58 atoms, 24 k-points, further k-points of its own for the field's response): 4.7 min on 16 vCPUs (Intel Xeon).", "pydefect, finite-size charge corrections, 20 runs: 2 to 5 s each on 4 vCPUs, summing to 49 s.", "Our DFT code, r²SCAN+rVV10 single point, 4 runs (116 atoms, 1 k-point): from 15 s (charged cell) to 38 s (spin-polarised) on 16 vCPUs (Intel Xeon), summing to 90 s.", "Our DFT code, r²SCAN+rVV10 single point (116 atoms, 1 k-point): 63 s on 4 vCPUs (Intel Xeon).", "Our DFT code, r²SCAN+rVV10 single point with band energies, 2 runs (58 atoms, 75 k-points): 1.8 min (bands at 12 k-points) and 2.7 min (bands at 4 k-points) on 4 vCPUs (Intel Xeon).", "Its runs, timed or not, include those on the perfect crystal, and any on an element, but not those behind its hull of competing phases."]}}